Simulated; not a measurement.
{"formula": "Pr3NbO7", "space_group": "Cmcm", "property": "orbital make-up of the electronic states", "method": {"name": "r²SCAN, with Löwdin's projections of the states", "program": "our DFT code", "known_error": "In our tests on 61 crystals, our DFT code and VASP agreed within 0.05 eV on a centre and 1 point on a share nine times in ten, but another choice of orbitals often changes a share by 10 to 60% of itself, and typically moves a centre by 0.1 eV, or by 0.3 for an early metal's d and 0.7 for a metal's p."}, "notes": ["Our DFT code projects the states on free atoms' orbitals, made orthogonal by Löwdin's method, and our own script averages over energy, so counts and shares are approximate.", "A shell's centre is the mean energy of the middle 80% of its filled states, over all its element's atoms, and its marks are the means around their 10% and 90% points. Its count includes its share of the bonds, so a formally empty shell has one too.", "What a shell has below the lowest energy that is counted, as in the 2s bands of N, O and F, is left out, so its count can be short.", "Energies are from the valence-band top, and states are counted down to −12 eV. A shell may have gaps between its marks, so its centre is a mean and needn't be a level. Weight in a distant band can pull a mark far out, and the centre too.", "The shares of the highest filled and the lowest empty state are means over any states that are degenerate with them. Those within 0.3 eV can differ, since a flatter band nearby can outweigh that state.", "The rest of the states lies in shells that aren't named, such as most elements' outer s, or in no orbital, as between the atoms. Most metals' empty p shells aren't projected on, so their neighbours' counts and shares take in part of that weight.", "The d shell of Pr is wide enough to take in part of the neighbours' states, so its weight in the filled states can be too high.", "The remaining notes are on the crystal's structure and ground state.", "Pr is calculated as trivalent, with its 4f electrons held in the core, so their moment and levels are left out. Its PAW file is pslibrary's, regenerated with an added f projector that was set by agreement with VASP.", "Pr's filled 4f level can really lie above the anions' bands, and narrow the gap greatly.", "The gap in r²SCAN is usually too narrow, unless a real 4f level lies inside it."], "values": {"filled_shells": {"Pr 5d": {"electrons_per_atom": 1.2, "centre_eV": -2.27, "lower_mark_eV": -3.7, "upper_mark_eV": -1.0}, "Nb 4d": {"electrons_per_atom": 2.5, "centre_eV": -3.67, "lower_mark_eV": -4.8, "upper_mark_eV": -2.1}, "O 2p": {"electrons_per_atom": 4.9, "centre_eV": -1.84, "lower_mark_eV": -3.8, "upper_mark_eV": -0.6}}, "shares_within_0.3_eV_of_the_valence_band_top_percent": {"O 2p": 94, "Pr 5d": 2, "the rest": 4}, "shares_within_0.3_eV_of_the_conduction_band_bottom_percent": {"Nb 4d": 71, "O 2p": 21, "Pr 5d": 6, "the rest": 2}, "shares_of_the_highest_filled_state_percent": {"O 2p": 95, "Pr 5d": 1, "the rest": 4}, "shares_of_the_lowest_empty_state_percent": {"Nb 4d": 72, "O 2p": 21, "Pr 5d": 6, "the rest": 1}}, "structure": {"cell": {"a": 11.085, "b": 7.532, "c": 7.723}, "sites": [["Pr", "4a", 0, 0, 0], ["Pr", "8g", 0.2245, 0.3009, 0.25], ["Nb", "4b", 0, 0.5, 0], ["O", "4c", 0, 0.4304, 0.25], ["O", "8g", 0.1307, 0.0248, 0.25], ["O", "16h", 0.1253, 0.3147, 0.536]], "relaxed_in": "r²SCAN", "starting_structure": "a calculated one from the Materials Project"}, "ground_state": {"method": "r²SCAN", "program": "our DFT code", "energy_above_hull_meV_per_atom": 0, "magnetic_order_without_4f_moments": "none"}, "run_times": {"this_property": ["Our DFT code, r²SCAN single point with density of states (22 atoms, 4×4×4 k-mesh, 567-point k-mesh for the density of states): 40 s on 16 vCPUs (AMD EPYC)."]}}